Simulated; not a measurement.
{"formula": "ScIr5", "space_group": "Cmmm", "property": "optical response and colour of a metal", "method": {"name": "r²SCAN", "program": "dft", "known_error": "In our tests on 21 metals, its reflectance near 633 nm missed the measured one by 4 percentage points in the median, but by 19 to 28 in copper, TiN and AuAl₂, and in an earlier test by 38 in VN."}, "notes": ["The spectrum is that of independent particles, without local fields or spin–orbit coupling. The free electrons' damping isn't calculated, but taken as 0.1 eV. The transitions between bands are smeared by 0.1 eV, and their lifetimes, which would smooth peaks and dips, are left out.", "A reflectance is a flat surface's at normal incidence, and the colour is that of its mirror reflection in daylight. They and ε are means over polarisations. The film is free-standing and has that mean ε, and the sunlight is AM1.5G. The sphere is far smaller than the wavelength, and a value for a range is a mean over photon energy.", "The lowest plasmon is taken as the first energy at which ε₁ rises through zero with an ε₂ under 2, or under 5 if that zero is sharp. The strongest peak of energy loss can lie far higher. Over 8 eV ε₁ often grazes zero, so the plasmon can be many eV wide, and another zero could have counted. Its energy hasn't been tested against measurement."], "values": {"unscreened_plasma_energy_of_free_electrons_eV": 5.06, "least_unscreened_plasma_energy_over_polarisations_eV": 3.98, "polarisation_of_plasmon_and_onset": "along a", "lowest_plasmon_eV": 13.47, "interband_onset_eV": null, "reflectance_percent": {"450 nm": 63, "550 nm": 66, "633 nm": 66, "650 nm": 66}, "permittivity_at_633_nm": {"ε1": -3.9, "ε2": 41}, "interband_ε2": {"0.5 eV": 96, "0.75 eV": 65, "1 eV": 55, "1.25 eV": 47, "1.5 eV": 42, "2 eV": 40, "3 eV": 24, "5 eV": 9.3}, "plasmonic_quality_−ε1/ε2_at_633_nm": 0.1, "colour_CIELAB": {"L*": 85, "a*": 0, "b*": 3, "C*": 3}, "sunlight_absorbed_by_an_opaque_piece_percent": 32, "daylight_through_a_10_nm_film_percent": 11, "width_of_hyperbolic_range_eV": 0.0, "absorption_of_a_small_sphere_in_water_um2_per_um3": {"400 to 700 nm": 8.9, "700 to 1350 nm": 3.1}, "mean_interband_ε2_from_800_to_2500_nm": 57}, "structure": {"cell": {"a": 3.876, "b": 11.876, "c": 3.86}, "sites": [["Sc", "2a", 0, 0, 0], ["Ir", "2c", 0.5, 0, 0.5], ["Ir", "4i", 0, 0.3288, 0], ["Ir", "4j", 0, 0.1711, 0.5]], "relaxed_in": "r²SCAN", "starting_structure": "a calculated one from the Alexandria database"}, "ground_state": {"method": "r²SCAN", "program": "dft", "energy_above_hull_meV_per_atom": 56, "magnetic_order": "none"}, "notes_on_the_results": {"notes": ["The free electrons' plasma energy is 5.06 eV (5.8 along a, 4.0 along b and 5.2 along c). The plasmon is given for light polarised along a, where the crystal conducts best. With the transitions between bands, the lowest plasmon lies at 13.47 eV, where that polarisation's ε₁ rises through zero and ε₂, with the free electrons' part, is 1.9.", "For light polarised along a, the ε₂ of the transitions between bands is already over 1 at 0.3 eV, the lowest energy that is looked at, so no onset is given. A clear window, in which it stays under 1 just above the plasmon, is looked for only where the plasmon lies under 5 eV.", "At 633 nm, by axis, ε is −8.8 + 36i along a, −5.1 + 47i along b and 2.2 + 39i along c. Depending on the polarisation, it reflects 67% along a, 68% along b and 63% along c, a contrast of 5 points.", "The absorption of a small sphere of it in water has no strong, clear peak between 0.5 and 5 eV, but rises to 50 μm² per μm³ by 5 eV. The sphere's plasmon needs ε₁ near −3.5 and a small ε₂.", "From 1.32 eV to 2.03 eV, ε₁ is negative for one polarisation and positive for another, and that is the widest of several such stretches. But to count as hyperbolic it has to be larger in size than ε₂ in both, and no such range is 0.05 eV wide. Within that stretch it comes nearest at 1.84 eV, where ε is −9.7 + 39i along a, 0.76 + 49i along b and 3.6 + 37i along c."]}, "run_times": {"this_property": ["r²SCAN single point with independent-particle optics (6 atoms, 672 k-points, 336-point k-mesh for the optics, 108 bands, k·p interpolation between the k-points): 85 s on 4 vCPUs (AMD EPYC)."]}}